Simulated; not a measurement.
{"material": "amorphous Si₈₀Na₁₅Zn₅ oxide", "nominal_atomic_percent": {"Na": 5.5, "O": 63.3, "Si": 29.36, "Zn": 1.83}, "how_its_cells_were_made": "The learned potential PET-MAD-S 1.6 cooled 6 melts of about 101 atoms (starting temperature 4100 to 4500 K) at 90 to 99 K/ps, with its pressure corrected to DFT's, to 45% of their starting temperature, and then to 300 K in a few ps. VASP, in r²SCAN+rVV10 without spin, then relaxed each glass's atoms and volume at 0 K. Springs kept the hot anions from pairing. So fast a quench leaves more disorder than a real glass has, and the composition may really crystallise or unmix.", "cell": "Number 1 of 6. One cell's values scatter about the glass's.", "atoms_in_the_cell": {"Na": 6, "O": 65, "Si": 30, "Zn": 2}, "structure": {"method": "A learned potential's quench, last relaxed in r²SCAN+rVV10 by our DFT code.", "cubic_cell_side_angstrom": 11.558, "positions_angstrom": {"Na": [[1.32, 5.29, 9.94], [11.52, 10.86, 0.37], [7.09, 7.44, 9.1], [10.63, 9.62, 9.4], [6.97, 10.71, 1.12], [4.44, 5.84, 3.33]], "O": [[3.58, 7.7, 7.72], [7.16, 6.38, 6.97], [6.05, 6.92, 4.84], [10.74, 5.79, 3.4], [2.07, 0.9, 11.51], [6.78, 8.33, 1.18], [3.76, 4.88, 10.03], [4.06, 1.17, 1.82], [7.09, 0.35, 3.21], [8.43, 7.01, 2.83], [3.42, 10.4, 10.83], [6.29, 4.89, 10.77], [3.06, 0.81, 9.11], [2.53, 5.38, 7.78], [5.22, 5.32, 7.81], [11.39, 2.31, 6.21], [11.05, 10.74, 2.94], [9.95, 2.09, 11.43], [8.46, 4.17, 0.61], [2.34, 1.48, 6.65], [6.21, 2.67, 2.41], [1.82, 3.06, 4.63], [6.2, 4.37, 5.5], [8.32, 0.19, 10.68], [8.58, 5.27, 9.75], [2.98, 9.77, 6.3], [9.7, 6.33, 7.75], [9.77, 1.42, 8.83], [1.94, 11.19, 2.24], [7.82, 2.58, 4.53], [11.55, 6.16, 0.89], [3.82, 3.07, 8.12], [7.02, 2.28, 6.99], [10.8, 3.75, 1.75], [4.09, 5.92, 5.74], [9.13, 7.26, 0.36], [8.87, 10.43, 4.42], [4.95, 8.19, 10.31], [8.78, 2.07, 2.18], [1.96, 7.37, 5.71], [5.47, 8.94, 6.4], [11.3, 8.75, 0.03], [6.06, 10.57, 10.57], [7.03, 0.09, 8.41], [8.65, 4.25, 6.45], [6.87, 11.49, 5.8], [11.0, 4.27, 8.94], [1.06, 0.54, 4.6], [1.7, 2.23, 2.12], [4.51, 10.05, 8.53], [4.58, 3.27, 0.41], [7.78, 2.74, 10.11], [8.22, 9.4, 9.37], [9.16, 6.59, 5.28], [6.41, 9.52, 4.04], [4.51, 5.86, 0.9], [3.96, 8.45, 4.26], [1.47, 9.5, 4.15], [0.91, 10.84, 9.8], [4.82, 0.87, 7.11], [10.42, 8.36, 3.84], [1.48, 4.8, 2.62], [10.87, 6.63, 10.04], [8.93, 9.47, 1.96], [3.79, 3.58, 2.93]], "Si": [[8.28, 7.99, 1.53], [6.43, 0.78, 7.11], [2.47, 0.95, 1.49], [10.07, 5.55, 9.12], [4.69, 2.67, 1.9], [7.3, 10.83, 4.43], [5.75, 5.79, 6.21], [4.13, 9.16, 7.28], [8.98, 1.6, 10.17], [3.49, 1.53, 7.76], [2.55, 8.78, 5.07], [2.28, 11.44, 10.2], [9.82, 9.75, 3.29], [11.51, 5.15, 2.14], [3.9, 4.63, 8.41], [8.66, 5.89, 6.61], [4.77, 4.75, 11.33], [1.2, 1.86, 5.58], [2.97, 6.56, 6.72], [9.52, 3.03, 1.11], [2.15, 3.41, 3.12], [4.71, 9.75, 10.12], [7.48, 1.94, 3.11], [7.46, 10.73, 9.68], [7.41, 3.37, 5.88], [10.74, 7.31, 11.54], [1.0, 10.92, 3.54], [5.51, 8.43, 4.85], [9.69, 6.91, 3.83], [7.77, 4.24, 10.69]], "Zn": [[10.71, 2.7, 7.87], [5.36, 7.45, 0.4]]}}, "density": {"method": "The volume that VASP's r²SCAN+rVV10 gave after the learned potential's quench.", "known_error": "It was 4% from the measured density (root mean square) in 45 oxide glasses and dense films.", "g_per_cm3": 2.31}, "thermal_conductivity": {"method": "Calculated by the harmonic theory of Allen and Feldman, in r²SCAN+rVV10 without spin, by our plane-wave PAW DFT code. That relaxed the cell's atoms again at its volume, to 0.003 eV/Å, and found its force constants by perturbation theory, at 500 eV and Γ. They were interpolated to 4×4×4 wavevectors, with the long-ranged forces of the Born charges. A mode's diffusivity sums its couplings to the others by the heat flux, and we gave that sum's delta function a Gaussian's standard deviation of 1.4 meV, which is four spacings of the lower half of the modes. The modes have Bose–Einstein statistics, and the structure is frozen at every temperature. Anharmonicity, the long free paths of sound waves, any electrons' heat and a film's interfaces are left out.", "known_error": "It usually reads low, and it failed its check on films. For about 55 bulk oxide glasses at room temperature, it gave a median 0.8 of the measured value, and 0.65 to 1.1 for eight in ten. About a quarter of those were measured as diffusivities, which we multiplied by our own heat capacities. For 19 oxide and nitride films the median was 0.8 too, but that range was 0.5 to 1.6, and it predicted the changes between one laboratory's films no better than assuming none. In–Zn and In–Ga–Zn oxides read 0.45 to 0.75, and no oxide of Hf or Zr could be checked. Other temperatures are nearly unchecked, and the cold values can be much lower still, as Si₃N₄'s was at 100 K.", "cautions": ["Some of these results are doubtful; see the notes after them."], "at_300_k_w_per_m_k": 0.781, "along_x_y_and_z_at_300_k_w_per_m_k": [0.654, 0.803, 0.888], "by_temperature_w_per_m_k": {"100 K": 0.437, "150 K": 0.572, "200 K": 0.664, "250 K": 0.731, "300 K": 0.781, "400 K": 0.852, "500 K": 0.897, "600 K": 0.927}, "notes_on_the_results": {"cautions": ["In this cell, some interpolated modes away from Γ are imaginary, and are left out."]}}, "dielectric_response": {"method": "Perturbation theory in r²SCAN+rVV10 by our DFT code, on a shifted 2×2×2 mesh, with the ions' part from the harmonic modes at Γ. One soft mode can dominate that part in a cell.", "known_error": "These weren't themselves checked against measurements. In 356 oxide cells both constants were a median 2% above those of a method in VASP, whose static constant erred by about 25% against measured oxides. That one was 1.6 to 1.8 times too high for five of nine films with much La or Zr, and only 0.4 to 0.6 of the four highest measured constants, those of Nb₂O₅, SrTa₂O₆, LaLuO₃ and a bismuth borate.", "electronic_dielectric_constant": 2.17, "static_dielectric_constant": 4.91, "mean_born_charges_e": {"Na": 1.11, "O": -1.6, "Si": 3.12, "Zn": 1.81}}, "run_times": ["r²SCAN+rVV10 relaxation, perturbation theory with a field and Allen–Feldman sums in our DFT code (103 atoms): 486 s on 16 vCPUs (AMD EPYC)."]}